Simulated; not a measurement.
{"material": "amorphous SiO₂/largely crystalline HfO₂ with an oxide layer of 50% Ag and 50% Dy", "family": "dipole layers between amorphous silica and largely crystalline hafnia", "design": {"dopant": "Ag", "codopant": "Dy", "share": 50}, "added_cations_1e14_per_cm2": {"Ag": 3.63, "Dy": 3.63}, "method": "Learned potentials made this structure. NEP89 quenched the two films, and PET-MAD relaxed them, and then, with every mass set to 25 u, melted the middle of the stack at 5000 K, held it at 3200 K for 4.5 ps, cooled it to 1400 K in 9 ps and then to 100 K, and relaxed it. r²SCAN in our DFT code at 500 eV (PAW, Γ point, dipole correction) then relaxed it for up to 12 steps, towards 0.12 eV/Å. Atoms tagged 0 stayed where the potentials put them, and those tagged 2 moved as one body. The undoped stacks' and crystalline oxides' values were calculated beforehand in our DFT code, with the same PAW files. A threshold shift is the vacuum step of a blank, which is the same stack with a layer of HfO₂, less this stack's. The learned potential is poor for open 4f shells, so it melted Y in place of Dy, and only the DFT relaxation tells the two apart. There Dy is trivalent, with its 4f electrons held in the core, so their levels are left out of the gap.", "check_against_measurements": "This method missed its check: for six elements, differences between mean shifts were 0.32 V off, where 0.25 was allowed and predicting no change gives 0.44. That supports a large change's direction, and not its size. The other quantities are unchecked. No measured shift was compared for Ag. Measured with Dy alone, in other stacks: about −0.25 V from a 1 nm cap, of which an unknown share reached the interface (Van Elshocht et al., Journal of Vacuum Science and Technology B 27, 209, 2009).", "limits": "There is no silicon channel, gate metal or fixed charge, and the layer was put at the interface by hand. The potentials have no explicit long-range electrostatics. PET-MAD's energies favour large dipoles more than r²SCAN's do, so it probably exaggerates differences between layers. The slab's free faces can set its gap. The melt's height is fixed by an assumed volume for each oxide, which the added thickness mostly repeats.", "note": "This is one small glass. Its step scatters from glass to glass by 0.6 to 1.2 V, depending on the layer, so only the mean of many is a prediction. A state's shares are as our DFT code divides it among the atoms, and another division would give other shares.", "caution": "Some of these results are doubtful; see the notes after them.", "zero_of_the_shifts": "The blank only adds HfO₂ to HfO₂, which should shift nothing, yet its vacuum step lies 0.26 ± 0.05 V from that of the stack with no layer, for an unknown cause. So the zero of these shifts is unsure by about that much, and those from the blank were mostly more negative than the measured ones.", "threshold_shift_of_all_cells_V": {"mean": -0.834, "standard_error": 0.084, "cells": 120, "mean_from_the_stack_with_no_layer": -0.566}, "r2SCAN": {"vacuum_step_hafnia_less_silica_eV": -0.968, "slab_gap_eV": 1.939, "highest_filled_state_shares": {"O": 0.37, "Si": 0.01, "Hf": 0.02, "Ag": 0.59, "Dy": 0.01}, "lowest_empty_state_shares": {"O": 0.39, "Si": 0.02, "Hf": 0.07, "Ag": 0.5, "Dy": 0.02}, "threshold_shift_V": -0.494, "largest_force_left_eV_per_angstrom": 0.536, "dopants": {"Ag": {"effective_coordination_number": 2.5, "oxygen_bond_angstrom": 2.213, "share_of_its_oxygens_on_Si": 0.55, "share_of_its_oxygens_on_Hf": 0.55}, "Dy": {"effective_coordination_number": 5.34, "oxygen_bond_angstrom": 2.256, "share_of_its_oxygens_on_Si": 0.4, "share_of_its_oxygens_on_Hf": 0.8}}, "Si_O_Si_bridges": 42, "oxygens_on_one_Si": 12, "O_O_bonds": 0}, "structure_from_the_learned_potentials": {"cell_angstrom": [10.5, 10.5, 29.0], "elements": "O Si O O O O O O O O O O O Si Si Si O O Si Si O O O O Si Si O Si Si O Si O Si O O O O Si O Si Si O O O Si O O O O O Si O O O O O O O Si O Si O Si O O Si Si Si Si O O O Hf O O Hf Hf O O O O O O O O O O O O Hf O O O Hf O Hf O O O O O O Hf O Hf O O Hf Hf Hf O O Hf O O O Hf Hf O O O O Hf O Hf Hf O Hf O Hf O Hf O O Hf Hf O O O Hf O O O Hf O Ag O O Ag Dy O Dy O Ag O O Dy O Ag Dy", "tags": "0110011100010000110011011111000110010011100000101001011000011110001100111112112222211121222111121121222111221121222211221121212211222112221112121111111111111111", "positions_angstrom": [[9.02, 7.674, 6.174], [8.376, 8.402, 12.384], [3.229, 6.92, 10.899], [6.569, 7.898, 8.784], [5.704, 0.952, 7.826], [0.681, 10.352, 15.756], [4.972, 8.762, 11.307], [2.599, 1.9, 9.58], [7.184, 9.766, 6.236], [5.627, 4.313, 5.608], [6.888, 3.154, 7.493], [1.361, 3.491, 11.434], [9.786, 10.264, 6.134], [10.114, 6.482, 6.512], [3.222, 9.884, 6.454], [6.782, 3.162, 5.864], [9.848, 4.785, 12.541], [5.728, 5.628, 15.161], [4.653, 4.762, 6.874], [9.652, 3.538, 6.149], [5.694, 6.27, 10.55], [2.779, 4.606, 9.59], [3.261, 10.345, 8.006], [5.843, 2.648, 9.882], [4.696, 7.17, 11.518], [2.316, 6.149, 9.847], [1.936, 9.934, 10.301], [9.128, 5.805, 13.56], [9.175, 4.836, 8.771], [6.327, 1.685, 5.374], [5.993, 0.391, 6.302], [6.901, 10.135, 10.105], [5.552, 1.317, 15.969], [0.166, 2.249, 6.007], [3.303, 5.57, 6.449], [8.106, 6.851, 12.85], [5.41, 5.811, 7.84], [2.508, 6.942, 6.866], [5.348, 0.857, 11.802], [5.421, 2.47, 11.455], [7.68, 8.892, 9.442], [2.224, 7.022, 8.459], [3.272, 8.268, 6.374], [9.987, 6.098, 8.104], [8.67, 9.215, 6.665], [1.891, 0.118, 5.833], [8.556, 8.261, 10.713], [4.352, 3.371, 7.71], [4.936, 0.053, 15.2], [10.084, 5.055, 5.702], [0.534, 0.724, 6.536], [9.707, 4.163, 10.103], [1.067, 7.062, 6.155], [2.729, 1.389, 16.66], [6.342, 3.193, 12.523], [8.748, 9.251, 8.286], [8.274, 3.358, 5.293], [9.363, 3.619, 7.732], [5.638, 2.512, 8.299], [3.908, 3.081, 11.525], [6.046, 9.947, 11.49], [4.736, 6.833, 13.084], [0.231, 4.628, 11.23], [4.597, 10.316, 5.734], [0.81, 0.624, 8.166], [6.348, 6.304, 9.04], [2.678, 3.226, 10.492], [4.322, 6.333, 14.628], [2.168, 0.381, 9.056], [7.698, 5.417, 9.035], [9.663, 8.955, 13.156], [0.884, 6.029, 10.663], [0.319, 7.91, 18.223], [9.146, 9.007, 17.906], [1.446, 1.422, 18.872], [2.064, 0.82, 23.274], [2.204, 10.243, 19.642], [7.16, 0.868, 19.502], [3.813, 7.219, 23.706], [3.813, 10.026, 23.647], [7.312, 10.028, 23.655], [7.314, 1.969, 23.705], [3.813, 4.776, 23.652], [3.941, 7.447, 15.723], [8.644, 3.872, 17.697], [2.549, 1.44, 13.957], [9.053, 4.823, 21.698], [0.725, 7.394, 16.374], [9.062, 7.544, 21.891], [9.062, 0.822, 23.277], [5.562, 10.071, 21.693], [5.374, 8.824, 17.94], [7.3, 8.929, 20.084], [5.535, 10.016, 19.493], [0.267, 9.204, 19.996], [2.063, 6.071, 23.279], [2.574, 3.936, 17.722], [1.704, 6.689, 19.029], [9.052, 10.072, 21.693], [7.114, 1.881, 15.944], [7.311, 4.778, 23.66], [5.562, 4.822, 21.698], [5.564, 0.821, 23.278], [4.787, 2.69, 15.496], [3.795, 2.363, 18.266], [3.798, 8.871, 20.059], [3.813, 1.967, 23.705], [0.314, 3.407, 22.179], [2.186, 4.849, 19.493], [5.63, 4.839, 19.614], [2.061, 4.818, 21.696], [4.114, 5.941, 19.131], [3.815, 8.656, 22.176], [2.064, 2.292, 21.887], [5.563, 7.544, 21.893], [2.06, 10.067, 21.692], [0.426, 8.543, 14.723], [7.39, 2.306, 18.092], [0.311, 10.026, 23.644], [0.314, 7.219, 23.705], [2.015, 9.207, 17.951], [3.93, 0.87, 19.625], [0.314, 8.656, 22.175], [5.434, 1.069, 17.595], [7.313, 3.412, 22.182], [8.827, 10.142, 19.534], [7.315, 7.22, 23.707], [3.814, 3.408, 22.179], [7.173, 5.988, 19.164], [2.893, 10.467, 15.125], [0.315, 1.967, 23.704], [9.062, 6.073, 23.282], [5.566, 2.294, 21.893], [0.312, 4.061, 19.943], [8.932, 4.851, 19.476], [5.564, 6.072, 23.283], [9.063, 2.296, 21.891], [0.312, 4.777, 23.65], [9.729, 6.181, 18.214], [0.536, 1.419, 17.079], [3.771, 3.534, 20.064], [2.063, 7.541, 21.889], [7.405, 3.497, 20.021], [7.313, 8.661, 22.179], [3.191, 5.184, 14.484], [0.327, 8.527, 10.331], [9.252, 1.201, 18.089], [7.116, 9.403, 12.607], [6.577, 6.177, 17.061], [2.65, 3.283, 15.192], [10.305, 6.553, 14.341], [6.57, 3.742, 14.547], [2.165, 8.924, 14.046], [2.248, 0.372, 12.157], [5.59, 3.489, 18.115], [0.516, 3.135, 16.047], [10.084, 5.144, 16.304], [8.472, 4.885, 14.729], [7.238, 8.874, 16.969], [3.593, 7.625, 17.865]]}, "structure_after_r2SCAN": {"cell_angstrom": [10.5, 10.5, 29.0], "elements": "O Si O O O O O O O O O O O Si Si Si O O Si Si O O O O Si Si O Si Si O Si O Si O O O O Si O Si Si O O O Si O O O O O Si O O O O O O O Si O Si O Si O O Si Si Si Si O O O Hf O O Hf Hf O O O O O O O O O O O O Hf O O O Hf O Hf O O O O O O Hf O Hf O O Hf Hf Hf O O Hf O O O Hf Hf O O O O Hf O Hf Hf O Hf O Hf O Hf O O Hf Hf O O O Hf O O O Hf O Ag O O Ag Dy O Dy O Ag O O Dy O Ag Dy", "tags": "0110011100010000110011011111000110010011100000101001011000011110001100111112112222211121222111121121222111221121222211221121212211222112221112121111111111111111", "positions_angstrom": [[9.02, 7.674, 6.174], [8.477, 8.462, 12.346], [3.25, 7.008, 10.859], [6.569, 7.898, 8.784], [5.704, 0.952, 7.826], [1.182, 10.168, 15.54], [5.083, 8.755, 11.36], [2.617, 1.919, 9.546], [7.184, 9.766, 6.236], [5.627, 4.313, 5.608], [6.888, 3.154, 7.493], [1.359, 3.467, 11.432], [9.786, 10.264, 6.134], [10.114, 6.482, 6.512], [3.222, 9.884, 6.454], [6.782, 3.162, 5.864], [9.747, 4.74, 12.471], [5.808, 5.608, 15.152], [4.653, 4.762, 6.874], [9.652, 3.538, 6.149], [5.694, 6.246, 10.526], [2.824, 4.626, 9.645], [3.261, 10.345, 8.006], [5.829, 2.668, 9.887], [4.73, 7.171, 11.486], [2.329, 6.167, 9.864], [1.95, 9.945, 10.301], [9.275, 5.89, 13.509], [9.175, 4.836, 8.771], [6.327, 1.685, 5.374], [5.993, 0.391, 6.302], [6.942, 10.148, 10.09], [6.218, 1.146, 15.705], [0.166, 2.249, 6.007], [3.303, 5.57, 6.449], [8.204, 6.954, 12.926], [5.41, 5.811, 7.84], [2.508, 6.942, 6.866], [5.445, 0.882, 11.813], [5.442, 2.492, 11.474], [7.689, 8.883, 9.436], [2.224, 7.022, 8.459], [3.272, 8.268, 6.374], [9.987, 6.098, 8.104], [8.67, 9.215, 6.665], [1.891, 0.118, 5.833], [8.559, 8.227, 10.688], [4.352, 3.371, 7.71], [5.534, -0.116, 15.046], [10.084, 5.055, 5.702], [0.534, 0.724, 6.536], [9.736, 4.151, 10.075], [1.067, 7.062, 6.155], [3.227, 1.19, 16.613], [6.316, 3.262, 12.556], [8.748, 9.251, 8.286], [8.274, 3.358, 5.293], [9.363, 3.619, 7.732], [5.638, 2.512, 8.299], [3.897, 3.045, 11.567], [6.134, 9.972, 11.5], [4.791, 6.7, 12.996], [0.232, 4.608, 11.223], [4.597, 10.316, 5.734], [0.81, 0.624, 8.166], [6.348, 6.304, 9.04], [2.687, 3.216, 10.5], [4.441, 6.354, 14.571], [2.168, 0.381, 9.056], [7.698, 5.417, 9.035], [9.842, 9.006, 12.973], [0.909, 6.019, 10.701], [1.171, 7.777, 17.791], [9.954, 8.829, 17.575], [1.403, 0.883, 18.698], [2.909, 0.739, 22.858], [2.918, 10.177, 19.199], [8.024, 0.84, 19.24], [4.658, 7.138, 23.29], [4.658, 9.945, 23.231], [8.157, 9.947, 23.238], [8.16, 1.888, 23.289], [4.659, 4.696, 23.236], [4.226, 7.722, 15.435], [9.561, 3.679, 17.37], [3.21, 1.043, 13.997], [9.899, 4.742, 21.282], [1.334, 7.308, 15.894], [9.908, 7.464, 21.475], [9.908, 0.742, 22.861], [6.407, 9.99, 21.277], [6.294, 8.765, 17.572], [8.139, 8.89, 19.675], [6.384, 9.99, 19.118], [1.135, 8.899, 19.621], [2.909, 5.99, 22.863], [3.287, 3.768, 17.374], [2.572, 6.566, 18.542], [9.898, 9.991, 21.276], [7.68, 1.818, 15.446], [8.157, 4.698, 23.244], [6.408, 4.742, 21.281], [6.41, 0.741, 22.862], [5.266, 2.512, 15.556], [4.672, 2.381, 17.795], [4.626, 8.817, 19.632], [4.659, 1.886, 23.288], [1.16, 3.327, 21.763], [3.022, 4.755, 19.119], [6.522, 4.784, 19.216], [2.906, 4.738, 21.28], [4.933, 5.838, 18.892], [4.661, 8.576, 21.76], [2.91, 2.212, 21.471], [6.409, 7.463, 21.477], [2.906, 9.987, 21.275], [0.839, 8.516, 14.358], [8.18, 2.208, 17.763], [1.157, 9.946, 23.228], [1.16, 7.138, 23.288], [2.9, 9.105, 17.453], [4.573, 0.829, 19.132], [1.159, 8.575, 21.758], [6.325, 0.95, 17.345], [8.159, 3.332, 21.765], [9.714, 10.086, 19.116], [8.16, 7.14, 23.291], [4.66, 3.327, 21.762], [8.063, 5.9, 18.76], [3.487, 9.993, 15.194], [1.161, 1.887, 23.287], [9.908, 5.992, 22.866], [6.411, 2.214, 21.476], [1.168, 3.924, 19.583], [9.798, 4.723, 19.078], [6.41, 5.991, 22.866], [9.909, 2.215, 21.474], [1.158, 4.696, 23.234], [10.623, 6.025, 17.834], [1.078, 1.283, 16.714], [4.647, 3.427, 19.625], [2.909, 7.461, 21.473], [8.219, 3.412, 19.621], [8.158, 8.581, 21.762], [3.268, 5.219, 14.616], [0.386, 8.524, 10.492], [9.698, 0.912, 17.362], [7.247, 9.484, 12.598], [7.313, 6.262, 16.68], [3.183, 3.03, 14.916], [10.647, 6.558, 13.977], [6.887, 3.816, 14.529], [2.566, 8.847, 13.69], [2.59, 0.262, 12.139], [6.471, 3.506, 17.642], [1.136, 2.998, 15.648], [10.876, 5.094, 15.879], [8.742, 5.073, 14.81], [8.12, 8.923, 16.527], [4.514, 7.551, 17.691]]}, "notes_on_the_results": {"known_limit": "Where our DFT code holds a lanthanide's 4f shell in the core, it uses pslibrary's PAW files with an added f projector. That projector was set by agreement with VASP, so a repeat in VASP isn't wholly independent. "}, "run_times": ["melt and quench of 2 cells with the learned potential PET-MAD, 64 runs (160 atoms): 2,062 to 4,887 s each on 4 vCPUs (AMD EPYC, Intel Xeon).", "r²SCAN relaxation in our DFT code, 120 runs (160 atoms): 135 to 909 s each on 16 vCPUs (AMD EPYC, Intel Xeon).", "HSE06 single point in our DFT code, 3 runs (160 atoms): 547 to 818 s each on 16 vCPUs (AMD EPYC)."]}